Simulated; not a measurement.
{"formula": "Ag4Au7Al", "space_group": "P-3m1", "property": "orbital make-up of the electronic states", "method": {"name": "r²SCAN, with Löwdin's projections of the states", "program": "our DFT code", "known_error": "In our tests on 61 crystals, our DFT code and VASP agreed within 0.05 eV on a centre and 1 point on a share nine times in ten, but another choice of orbitals often changes a share by 10 to 60% of itself, and typically moves a centre by 0.1 eV, or by 0.3 for an early metal's d and 0.7 for a metal's p."}, "notes": ["Our DFT code projects the states on free atoms' orbitals, made orthogonal by Löwdin's method, and our own script averages over energy, so counts and shares are approximate.", "A shell's centre is the mean energy of the middle 80% of its filled states, over all its element's atoms, and its marks are the means around their 10% and 90% points. Its count includes its share of the bonds, so a formally empty shell has one too.", "Energies are from the Fermi level, and states are counted down to −12 eV, or −17 for Al 3p. A shell may have gaps between its marks, so its centre is a mean and needn't be a level. Weight in a distant band can pull a mark far out, and the centre too.", "Densities of states are of both spins, and are converged to about 5%, except beside narrow peaks and in dips. Those at the Fermi level are averaged over about 0.1 eV, so beside a steep edge they take in its tail.", "These states are calculated without spin–orbit coupling, which would split Au 5d."], "caution": "Some of these results are doubtful; see the notes after them.", "values": {"filled_shells": {"Ag 4d": {"electrons_per_atom": 9.9, "centre_eV": -4.68, "lower_mark_eV": -6.2, "upper_mark_eV": -3.1}, "Au 5d": {"electrons_per_atom": 9.8, "centre_eV": -4.49, "lower_mark_eV": -6.5, "upper_mark_eV": -2.5}, "Al 3p": {"electrons_per_atom": 2.4, "centre_eV": -4.79, "lower_mark_eV": -8.9, "upper_mark_eV": -0.7}}, "states_at_the_fermi_level_per_eV_per_atom": 0.27, "mean_states_per_eV_per_atom_in_ranges_from_the_fermi_level": {"−1.5 to 0 eV": 0.27, "−0.3 to 0 eV": 0.27, "0 to 0.3 eV": 0.26, "0 to 1.5 eV": 0.27}, "shares_at_the_fermi_level_percent": {"Au 5d": 18, "Al 3p": 8, "Ag 4d": 5, "the rest": 69}, "states_at_the_fermi_level_per_eV_per_atom_of_its_element": {"Ag 4d": 0.04, "Au 5d": 0.084, "Al 3p": 0.27}}, "structure": {"cell": {"a": 2.938, "c": 27.701}, "sites": [["Ag", "2d", "1/3", "2/3", 0.0848], ["Ag", "2d", "1/3", "2/3", 0.3399], ["Au", "1a", 0, 0, 0], ["Au", "2c", 0, 0, 0.2554], ["Au", "2d", "1/3", "2/3", 0.5739], ["Au", "2d", "1/3", "2/3", 0.8312], ["Al", "1b", 0, 0, 0.5]], "relaxed_in": "r²SCAN", "starting_structure": "a calculated one from the Alexandria database"}, "ground_state": {"method": "r²SCAN", "program": "our DFT code", "energy_above_hull_meV_per_atom": 53, "magnetic_order": "none"}, "notes_on_the_results": {"notes": ["Within 1.5 eV of the Fermi level the density of states, per eV and atom and averaged over about 0.1 eV, is highest (0.29) at −0.35 eV. Within 1.5 eV of the Fermi level it is lowest (0.26) at +0.10 eV.", "The rest of the states lies in shells that aren't named, such as most elements' outer s, or in no orbital, as between the atoms. At the Fermi level it is so large that the named shells are a poor description. Most metals' empty p shells aren't projected on, so their neighbours' counts and shares take in part of that weight."]}, "run_times": {"this_property": ["Our DFT code, r²SCAN single point with density of states (12 atoms, 588 k-points, 2,028-point k-mesh for the density of states): 41 s on 16 vCPUs (Intel Xeon)."]}}